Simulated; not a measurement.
{"formula": "CdSnSbP", "space_group": "Cc", "property": "Mössbauer parameters", "of": {"nucleus": "121Sb"}, "method": {"name": "r²SCAN+rVV10", "program": "dft", "known_error": "In our tests its isomer shifts missed 16 measured ones by 0.5 mm/s on average, and its quadrupole couplings missed 83 measured ones of various elements, three of them Sb's, by 10% in the median."}, "notes": ["The parameters are for atoms at rest. Velocities are for the γ ray of 37.13 keV. The coupling is eQVzz, for the ground level's tabulated quadrupole moment Q of −543 mb (Stone, IAEA, INDC(NDS)-0833, 2021).", "The isomer shift is against InSb, from the density at the nucleus by a straight line that is fitted to the measured shifts of 16 sites. In our tests that line put InSb itself at +0.47 mm/s, and not at zero. How well it ranks similar crystals hasn't been tested.", "Spin–orbit coupling is left out, which can move the gradients at and beside Sn and Sb. In our tests it moved some heavy elements' by next to nothing, and Bi's in Bi₂Se₃ by over half.", "The remaining notes are on the crystal's structure and ground state.", "The ground state's two gaps alone don't show whether spin–orbit coupling has inverted the bands."], "caution": "The crystal's structure or ground state is in some doubt; see the notes after the results.", "structure": {"cell": {"a": 8.801, "b": 8.81, "c": 7.432, "beta": 125.24}, "sites": [["Cd", "4a", 0, 0.1485, 0], ["Sn", "4a", 0.0355, 0.3877, 0.5012], ["Sb", "4a", 0.1457, 0.121, 0.7504], ["P", "4a", 0.1446, 0.3806, 0.251]], "relaxed_in": "r²SCAN+rVV10", "starting_structure": "a calculated one from the Open Quantum Materials Database"}, "values": {"sites": {"Sb": {"isomer_shift_mm_per_s": -0.07, "quadrupole_coupling_mm_per_s": 11.59, "Vzz_1e21_V_per_m2": -26.4, "asymmetry": 0.61, "Vzz_axis": "at 86° to its shortest bond (to Sn)"}}}, "ground_state": {"method": "r²SCAN+rVV10", "program": "dft", "energy_above_hull_meV_per_atom": 20, "magnetic_order": "none"}, "notes_on_the_results": {"notes": ["By Löwdin's projections, Sb's valence shell holds 1.70 s and 3.86 p electrons, of which the p orbital along the axis of Vzz holds 1.58 electrons, and the two across it 1.14 each on average. These counts move charge from anions to cations, so they compare only between sites with like neighbours, and to about 0.03 electron. In our tests such counts followed large changes of a gradient, but not always those of about 10%. In a few test crystals an s electron was worth about −19 mm/s of shift, and a p electron +1.", "The remaining notes are on the crystal's structure and ground state.", "In r²SCAN+rVV10, a gap as narrow as this crystal's is often half the real one, or less."]}, "run_times": {"this_property": ["r²SCAN+rVV10 single point with electric field gradients (8 atoms, 180 k-points): 24 s on 4 vCPUs (AMD EPYC).", "r²SCAN+rVV10 single point (8 atoms, 180 k-points): 38 s on 4 vCPUs (AMD EPYC).", "Together these used 4.1 vCPU-minutes."]}}